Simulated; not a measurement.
{"formula": "MnNi5", "space_group": "Cmmm", "property": "surface energy and work function", "of": {"face": "(0 1 0)", "termination": "2 Ni, with MnNi at 1.79 Å beneath it as cut"}, "method": {"name": "r²SCAN on a slab", "program": "dft", "known_error": "In our r²SCAN tests on four faces of Fe and Ni, work functions were 0.25 to 1.0 eV too low, and Fe's mean surface energy matched measurement; other magnets' are untested."}, "notes": ["The slab was started in the crystal's magnetic order, and no other was tried at the face.", "The surface stress is rough: in our test on one face of a metal, it went from 0.8 to 1.9 N/m with the mesh and the thickness.", "The moments are sizes, for each element's outermost atoms, however deep those lie. Each is within a sphere whose radius is about 0.4 of its atom's shortest bond, so a change in that bond at the face changes the value by that alone.", "The cut breaks 64.3 Ni–Ni (2.44 to 2.47 Å) bonds per nm², for the two new faces together.", "The slab is bare and stoichiometric. A learned potential (PET-OMat) chose its cut and starting positions, from which r²SCAN relaxed it. A reconstruction may have been missed, and no other thickness was tried.", "The remaining notes are on the crystal's structure and ground state.", "r²SCAN can give a metal moments that are too large, or that the real one lacks, and can choose the wrong order."], "structure": {"cell": {"a": 3.525, "b": 10.567, "c": 3.529}, "sites": [["Mn", "2a", 0, 0, 0], ["Ni", "2c", 0.5, 0, 0.5], ["Ni", "4i", 0, 0.332, 0], ["Ni", "4j", 0, 0.1701, 0.5]], "relaxed_in": "r²SCAN", "starting_structure": "a calculated one from the Alexandria database", "slab": {"atoms": 12, "thickness_A": 10.6, "surface_cell": {"a": 3.53, "b": 3.53, "gamma": 90.0}}}, "values": {"surface_energy_J_per_m2": 2.54, "work_function_eV": 4.64, "tensile_surface_stress_averaged_over_directions_N_per_m": 2.0, "outer_atoms_move_out_from_slab_middle_A": {"Ni": -0.05}, "moment_within_spheres_of_topmost_atoms_μB": {"Ni": 0.89, "Mn": 3.51}, "their_moment_within_spheres_in_the_crystal_μB": {"Ni": 0.75, "Mn": 3.53}}, "ground_state": {"method": "r²SCAN", "program": "dft", "energy_above_hull_meV_per_atom": 7, "magnetic_order": "ferromagnetic"}, "run_times": {"this_property": ["The learned potential PET-OMat, first guess at the structure, which DFT may not use (6 atoms): 7 s on 4 vCPUs (Intel Xeon).", "The learned potential PET-OMat, screening and relaxations of candidate slabs, 3 runs (at most 96 atoms): from 26 s (1 face) to 80 s (13 faces) on 16 vCPUs, summing to 2.4 min.", "r²SCAN relaxation in a fixed cell (36 atoms, 48 k-points, spin-polarised, cell with vacuum, 4 steps): 1.7 min on 16 vCPUs (AMD EPYC).", "r²SCAN relaxation in a fixed cell, 2 runs (121 k-points, spin-polarised, cell with vacuum, 4 steps): 3.2 min (12 atoms) and 6.5 min (18 atoms) on 4 vCPUs (Intel Xeon).", "r²SCAN single point (36 atoms, 99 k-points, spin-polarised, cell with vacuum): 2.2 min on 16 vCPUs (AMD EPYC).", "r²SCAN single point, 5 runs (spin-polarised): from 56 s (6 atoms, 4,864 k-points) to 3.2 min (6 atoms, 3,168 k-points) on 4 vCPUs, summing to 10 min.", "Together these used 3.1 vCPU-hours.", "These runs were for 3 cuts of its faces together."]}}